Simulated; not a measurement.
{"formula": "Ga2O3", "space_group": "Pbcn", "property": "point defect", "of": {"defect": "interstitial O"}, "method": {"name": "DD-RSH-CAM supercell at one k-point, with the atoms held where r²SCAN left them after a search in PBEsol, and corrected for its size", "program": "VASP 6.6.1, with our DFT code for the band gap and the permittivities, and pydefect 0.10.1 for the correction"}, "notes": ["Charges from +2 to −2 were calculated, in a supercell of 80 atoms whose images lie 10.0 Å apart. There, at one mean-value k-point, away from Γ, VASP relaxed 21 defect structures with PBEsol, and then, with r²SCAN, the best at each charge that the defect held. A relaxation stops, often at its first step in the second functional, once it is predicted to gain under 4 meV more in the first or 8 meV in the second, and that gain is counted. One that runs out of steps may have up to 50 meV left. The size correction (after Kumagai and Oba) uses a static permittivity of 13.2 to 19.3 by axis.", "Only its likeliest places were calculated, so a lower one may have been missed. Only the nearest neighbours are listed, so longer bonds may be left out.", "In our tests on nine oxides of Zn, Cd or main-group metals, DD-RSH-CAM's gap was always wider than the measured one, by 0.7 eV on average. So this gap may be too wide, and levels may lie nearer one edge or both than is given.", "The remaining notes are on the crystal's structure and ground state.", "The gap in r²SCAN is typically 20 to 30% too narrow, by our tests."], "caution": "Some of these results are doubtful; see the notes after them.", "structure": {"cell": {"a": 7.351, "b": 4.996, "c": 5.11}, "sites": [["Ga", "8d", 0.1138, 0.2473, 0.0286], ["O", "4c", 0, 0.9525, 0.25], ["O", "8d", 0.1538, 0.3925, 0.3971]], "relaxed_in": "r²SCAN", "starting_structure": "a calculated one from the Materials Cloud three-dimensional crystals database, as copied in the data set Massive Atomic Diversity"}, "values": {"host_band_gap_eV": 5.45, "stable_charges": [2, 0, -2], "transition_levels": [{"charges": "+2/0", "above_valence_band_eV": 2.04, "below_conduction_band_eV": 3.41}, {"charges": "0/-2", "above_valence_band_eV": 4.35, "below_conduction_band_eV": 1.1}]}, "ground_state": {"method": "r²SCAN", "program": "our DFT code", "energy_above_hull_meV_per_atom": 77, "magnetic_order": "none"}, "notes_on_the_results": {"notes": ["VASP then ran DD-RSH-CAM on six of the defect's structures and on the perfect cell, with the atoms held. Those are the states that were stable in r²SCAN or might become so, and the hybrid hasn't tested any other charge. The valence-band top is the perfect cell's highest level, moved by r²SCAN's step from its k-point to the true top, and the gap of 5.4 eV is DD-RSH-CAM's by our DFT code. DD-RSH-CAM's share of exact exchange falls from 100% at short range to 24% at long range, which is the inverse of the crystal's electronic permittivity, and is half way between at 0.3 Å.", "As the Fermi level rises through the gap, the defect's charge goes from +2 to 0, then −2. (+2/0) lies 2.04 eV above the valence-band top and 3.41 eV below the conduction-band bottom. It takes more than one electron at once (negative U), and there the charge +1 lies 0.22 eV higher. (0/−2) lies 4.35 eV above the valence-band top and 1.10 eV below the conduction-band bottom. It takes more than one electron at once (negative U), and there the charge −1 lies 0.46 eV higher.", "Counting from the valence-band top, the study from r²SCAN's energies, in HSE06's gap of 4.3 eV, has (+2/+1) at 1.08 eV; (+1/0) at 1.24 eV; (0/−2) at 3.43 eV. That puts (+2/+1) 3.22 eV, (+1/0) 3.05 eV and (0/−2) 0.86 eV below HSE06's conduction-band bottom.", "At a charge of −2, it has 4 Ga at 1.93 to 2.02 Å and 3 O at 2.20 to 2.32 Å, and one O atom has moved 1.1 Å away from it. At a charge of 0, it has 1 O at 1.47 Å. At a charge of +2, it has 2 O at 1.46 Å.", "At a charge of +1, DD-RSH-CAM leaves a force of 3.0 eV/Å, net of any in the perfect cell, on an atom of a localised state that misses being stable by 0.22 eV, so that state might gain up to some tenths of an eV by relaxing.", "The remaining notes are on the crystal's structure and ground state.", "The crystal lies 77 meV per atom above another structure of this formula, a measured one (COD 2004987) in space group C2/m."], "on_the_method": {"known_error": "This sort of defect wasn't checked systematically, but donors' levels deeper than 0.1 eV were 0.4 eV from measured ones on average, and anion vacancies' 0.2 eV."}}, "run_times": {"this_property": ["Our DFT code, r²SCAN DFPT permittivity and Born charges with their ground state (20 atoms, 75 k-points, further k-points of its own for the field's response): 19 s on 16 vCPUs (AMD EPYC).", "Our DFT code, RPA@r²SCAN dielectric matrix at one q-point with its ground state (20 atoms, 4 k-points, 783 empty bands, 150 eV screening cutoff): 21 s on 16 vCPUs (AMD EPYC).", "Our DFT code, DD-RSH-CAM single point (20 atoms, 36 k-points): 53 s on 16 vCPUs (Intel Xeon Platinum 8375C).", "Our DFT code, DD-RSH-CAM's screened stand-in single point with band energies (20 atoms, 36 k-points, bands at 4 k-points): 62 s on 16 vCPUs (AMD EPYC).", "Our DFT code, r²SCAN single point (20 atoms, 75 k-points): 8 s on 4 vCPUs (AMD EPYC).", "Our DFT code, HSE06 single point with band energies (20 atoms, 36 k-points, bands at 4 k-points): 67 s on 16 vCPUs (AMD EPYC).", "Our DFT code, r²SCAN single point with band energies (20 atoms, 96 k-points, bands at 4 k-points): 11 s on 4 vCPUs (AMD EPYC).", "Our DFT code, r²SCAN DFPT Γ-point phonons, permittivity and Born charges with their ground state (20 atoms, 75 k-points, further k-points of its own for the field's response): 37 s on 16 vCPUs (AMD EPYC).", "pydefect, finite-size charge corrections, 32 runs: 2 to 3 s each on 4 vCPUs (AMD EPYC), summing to 76 s.", "Its runs, timed or not, include those on the perfect crystal, and the semilocal search for the defect's structures."]}}